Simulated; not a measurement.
{"formula": "Zn2GeSiN4", "space_group": "P2_1", "property": "Raman spectrum", "method": {"name": "harmonic modes at Γ, from force constants, Born charges and Raman tensors by perturbation theory in r²SCAN, with Placzek's formula for a powder's areas at 532 nm and 300 K, off resonance", "program": "The DFT code, with our own scripts for the modes, their symmetries and their areas", "known_error": "In our tests on 40 insulators, half of 110 measured Raman lines were met within 1.4%, and nine in ten within 7%; the line of largest area was the one that is measured strongest in 8 of 10 crystals (whose spectra we took from memory), and no efficiency was set against a measured one."}, "notes": ["Strongest means of largest area. Widths aren't calculated, and a narrow line may stand taller.", "Only a few kinds of bond are examined in naming a mode's motion, so it may also stretch others.", "Stability away from Γ wasn't calculated.", "The remaining notes are on the crystal's structure and ground state.", "The gap in r²SCAN is typically 20 to 30% too narrow, by our tests."], "values": {"lines_allowed_by_symmetry": 45, "strongest_line_cm-1": 627, "strongest_line_percent_of_area": 45, "strongest_line_efficiency_1e-9_per_cm_per_sr": 110, "total_efficiency_1e-9_per_cm_per_sr": 250, "lines": [{"frequency_cm-1": 138, "symmetry": "A", "area_percent_of_strongest": 2, "kinetic_energy_and_motion": "Zn 80%"}, {"frequency_cm-1": 141, "symmetry": "A", "area_percent_of_strongest": 2, "kinetic_energy_and_motion": "Zn 81%"}, {"frequency_cm-1": 142, "symmetry": "B", "area_percent_of_strongest": "<1", "kinetic_energy_and_motion": "Zn 75%"}, {"frequency_cm-1": 161, "symmetry": "A", "area_percent_of_strongest": "<1", "kinetic_energy_and_motion": "Zn 92%"}, {"frequency_cm-1": 171, "symmetry": "B", "area_percent_of_strongest": "<1", "kinetic_energy_and_motion": "Zn 83%"}, {"frequency_cm-1": 173, "symmetry": "B", "area_percent_of_strongest": "<1", "kinetic_energy_and_motion": "Zn 83%"}, {"frequency_cm-1": 174, "symmetry": "A", "area_percent_of_strongest": 1, "kinetic_energy_and_motion": "Zn 87%"}, {"frequency_cm-1": 191, "symmetry": "A", "area_percent_of_strongest": 3, "kinetic_energy_and_motion": "Zn 87%"}, {"frequency_cm-1": 191, "symmetry": "B", "area_percent_of_strongest": "<1", "kinetic_energy_and_motion": "Zn 97%"}, {"frequency_cm-1": 210, "symmetry": "A", "area_percent_of_strongest": 3, "kinetic_energy_and_motion": "Ge 62%, Zn 27%"}, {"frequency_cm-1": 220, "symmetry": "B", "area_percent_of_strongest": 2, "kinetic_energy_and_motion": "Zn 54%, Ge 31%"}, {"frequency_cm-1": 221, "symmetry": "A", "area_percent_of_strongest": 6, "kinetic_energy_and_motion": "Ge 58%, Zn 24%"}, {"frequency_cm-1": 250, "symmetry": "B", "area_percent_of_strongest": "<1", "kinetic_energy_and_motion": "Zn 53%, Ge 37%"}, {"frequency_cm-1": 278, "symmetry": "A", "area_percent_of_strongest": 2, "kinetic_energy_and_motion": "Si 38%, N 23%, Zn 23%"}, {"frequency_cm-1": 287, "symmetry": "A", "area_percent_of_strongest": 7, "kinetic_energy_and_motion": "Ge 46%, Zn 29%"}, {"frequency_cm-1": 325, "symmetry": "B", "area_percent_of_strongest": "<1", "kinetic_energy_and_motion": "Ge 58%, Zn 20%"}, {"frequency_cm-1": 328, "symmetry": "B", "area_percent_of_strongest": "<1", "kinetic_energy_and_motion": "Ge 30%, Si 30%, N 23%"}, {"frequency_cm-1": 379, "symmetry": "B", "area_percent_of_strongest": "<1", "kinetic_energy_and_motion": "N 37%, Si 28%, Ge 25%"}, {"frequency_cm-1": 417, "symmetry": "A", "area_percent_of_strongest": "<1", "kinetic_energy_and_motion": "N 46%, Si 40%"}, {"frequency_cm-1": 437, "symmetry": "A", "area_percent_of_strongest": "<1", "kinetic_energy_and_motion": "N 57%, Si 32%"}, {"frequency_cm-1": 465, "symmetry": "B", "area_percent_of_strongest": "<1", "kinetic_energy_and_motion": "N 68%, Si 26%"}, {"frequency_cm-1": 466, "symmetry": "A", "area_percent_of_strongest": 4, "kinetic_energy_and_motion": "N 76%"}, {"frequency_cm-1": 490, "symmetry": "B", "area_percent_of_strongest": "<1", "kinetic_energy_and_motion": "N 80%"}, {"frequency_cm-1": 490, "symmetry": "A", "area_percent_of_strongest": "<1", "kinetic_energy_and_motion": "N 89%"}, {"frequency_cm-1": 515, "symmetry": "A", "area_percent_of_strongest": 1, "kinetic_energy_and_motion": "N 67%, Si 29%"}, {"frequency_cm-1": 527, "symmetry": "B", "area_percent_of_strongest": "<1", "kinetic_energy_and_motion": "N 95%"}, {"frequency_cm-1": 534, "symmetry": "B", "area_percent_of_strongest": "<1", "kinetic_energy_and_motion": "N 78%, Si 15%"}, {"frequency_cm-1": 556, "symmetry": "A", "area_percent_of_strongest": "<1", "kinetic_energy_and_motion": "N 96%"}, {"frequency_cm-1": 588, "symmetry": "B", "area_percent_of_strongest": 2, "kinetic_energy_and_motion": "N 71%, Si 26%"}, {"frequency_cm-1": 593, "symmetry": "A", "area_percent_of_strongest": 10, "kinetic_energy_and_motion": "N 86%"}, {"frequency_cm-1": 627, "symmetry": "A", "area_percent_of_strongest": 100, "kinetic_energy_and_motion": "N 98%"}, {"frequency_cm-1": 639, "symmetry": "B", "area_percent_of_strongest": 4, "kinetic_energy_and_motion": "N 72%, Si 23%"}, {"frequency_cm-1": 644, "symmetry": "A", "area_percent_of_strongest": 17, "kinetic_energy_and_motion": "N 66%, Si 31%"}, {"frequency_cm-1": 650, "symmetry": "B", "area_percent_of_strongest": 5, "kinetic_energy_and_motion": "N 84%; stretches Ge–N"}, {"frequency_cm-1": 674, "symmetry": "B", "area_percent_of_strongest": 1, "kinetic_energy_and_motion": "N 88%"}, {"frequency_cm-1": 689, "symmetry": "A", "area_percent_of_strongest": 16, "kinetic_energy_and_motion": "N 85%; stretches Ge–N"}, {"frequency_cm-1": 734, "symmetry": "B", "area_percent_of_strongest": 1, "kinetic_energy_and_motion": "N 67%, Si 32%; stretches Si–N"}, {"frequency_cm-1": 778, "symmetry": "A", "area_percent_of_strongest": 5, "kinetic_energy_and_motion": "N 92%; stretches Ge–N"}, {"frequency_cm-1": 796, "symmetry": "B", "area_percent_of_strongest": "<1", "kinetic_energy_and_motion": "N 94%; stretches Ge–N"}, {"frequency_cm-1": 819, "symmetry": "B", "area_percent_of_strongest": "<1", "kinetic_energy_and_motion": "N 81%, Si 18%; stretches Si–N"}, {"frequency_cm-1": 821, "symmetry": "A", "area_percent_of_strongest": 2, "kinetic_energy_and_motion": "N 75%, Si 24%; stretches Si–N"}, {"frequency_cm-1": 839, "symmetry": "B", "area_percent_of_strongest": "<1", "kinetic_energy_and_motion": "N 90%; stretches Si–N and Ge–N"}, {"frequency_cm-1": 859, "symmetry": "A", "area_percent_of_strongest": 14, "kinetic_energy_and_motion": "N 83%, Si 16%; stretches Si–N"}, {"frequency_cm-1": 882, "symmetry": "A", "area_percent_of_strongest": "<1", "kinetic_energy_and_motion": "N 82%, Si 18%; stretches Si–N"}, {"frequency_cm-1": 899, "symmetry": "B", "area_percent_of_strongest": "<1", "kinetic_energy_and_motion": "N 86%; stretches Si–N"}], "optical_modes_by_where_symmetry_allows_them": {"Raman and infrared": "23A + 22B"}, "mean_electronic_permittivity": 5.11}, "structure": {"cell": {"a": 5.343, "b": 5.098, "c": 6.342, "beta": 90.25}, "sites": [["Zn", "2a", 0.0787, 0, 0.3721], ["Zn", "2a", 0.4106, 0.5009, 0.8788], ["Ge", "2a", 0.4245, 0.503, 0.3704], ["Si", "2a", 0.0742, -0.0011, 0.8786], ["N", "2a", 0.0573, 0.3423, 0.9035], ["N", "2a", 0.091, 0.4007, 0.3482], ["N", "2a", 0.3864, 0.8991, 0.8603], ["N", "2a", 0.4361, 0.8653, 0.3879]], "relaxed_in": "r²SCAN", "starting_structure": "a calculated one from the Materials Project"}, "ground_state": {"method": "r²SCAN", "program": "dft", "energy_above_hull_meV_per_atom": 6, "magnetic_order": "none"}, "notes_on_the_results": {"notes": ["In the vibration at 627 cm⁻¹, with the largest move of an atom taken as 0.1 Å, the first-order changes of length include +0.02 to +0.06 Å for Si–N (1.75 to 1.76 Å long), +0.03 to +0.06 Å for Ge–N (1.84 to 1.86 Å long, and changing most at 1.85) and −0.08 to −0.04 Å for Zn–N (2.01 to 2.06 Å long, and changing most at 2.05).", "For the three strongest lines, the sites with at least 15% of the kinetic energy are: N1 (32%), N4 (29%) and N2 (24%) in the A line at 627 cm⁻¹; Si (31%), N1 (27%) and N2 (24%) in the A line at 644 cm⁻¹; N3 (44%) and N2 (31%) in the A line at 689 cm⁻¹. An element's sites are numbered in the structure's order.", "Polar modes are given at their transverse frequencies, with only the Raman area that is scattered within about 15 cm⁻¹ of those. Their longitudinal and oblique waves scatter at other frequencies, up to 951 cm⁻¹, and are left out of the lines, the total and the shares."]}, "run_times": {"this_property": ["r²SCAN DFPT Γ-point phonons, permittivity and Born charges with their ground state (16 atoms, 54 k-points, further k-points of its own for the field's response): 1.7 min on 4 vCPUs (Intel Xeon 6975P-C).", "r²SCAN DFPT Raman tensors and χ⁽²⁾ with their ground state (16 atoms, 3×3×3 k-mesh, 100-point k-mesh for the density and further k-points of its own for the field's response): 3.3 min on 16 vCPUs (AMD EPYC).", "Together these used 60 vCPU-minutes."]}}